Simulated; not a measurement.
{"formula": "Ba3TiP3", "space_group": "Cmce", "property": "relaxed structure and formation energy", "method": {"name": "r²SCAN+rVV10", "program": "dft", "known_error": "On compounds with a large volume per atom in our tests, it missed measured formation enthalpies by 0.06 eV per atom and volumes by 1.7% on average. Its competing phases and elements may have used any of our builds. Put on one zero, their energies agreed within 0.13 meV per atom in nine of ten, but about one magnetic run in fifty ended in another state."}, "notes": ["A learned potential took the relaxation's first steps, and DFT finished it. No distortion of lower symmetry was looked for, except any that an order of spins or orbitals brings, so the crystal may be unstable against one.", "The hull is built from a list of measured and predicted phases of these elements, in the same method. Most of those were relaxed by a learned potential and then loosely by DFT, which in a few left the potential's cell as it was.", "In our tests the cohesive energies of 22 transition metals missed by 0.4 eV per atom on average, and a compound carries its elements' errors in proportion.", "The states at the Fermi level are averaged over about 0.1 eV.", "A label such as Ba1 counts that element's sites, in the structure's order.", "Our list of phases has no other structure of this formula, so none was compared."], "caution": "Some of these results are doubtful; see the notes after them.", "structure": {"cell": {"a": 19.279, "b": 6.841, "c": 12.993}, "sites": [["Ba", "8f", 0, 0.1517, 0.1619], ["Ba", "16g", 0.1773, 0.1786, 0.8671], ["Ti", "8d", 0.4173, 0, 0], ["P", "8f", 0, 0.2078, 0.4102], ["P", "16g", 0.1544, 0.183, 0.6179]], "relaxed_in": "r²SCAN+rVV10", "before_relaxation": {"source": "a calculated one from the Alexandria database", "space_group": "Cmce", "cell": {"a": 19.419, "b": 6.915, "c": 13.082}, "sites": [["Ba", "8f", 0, 0.1518, 0.16], ["Ba", "16g", 0.177, 0.1812, 0.8663], ["Ti", "8d", 0.4175, 0, 0], ["P", "8f", 0, 0.2047, 0.4092], ["P", "16g", 0.1543, 0.1856, 0.616]]}}, "values": {"formation_energy_eV_per_atom": -1.269, "energy_above_hull_meV_per_atom": 34, "cohesive_energy_eV_per_atom": 4.45, "band_gap_eV": 0.0, "states_at_fermi_level_per_eV_per_atom": 0.49, "unenhanced_sommerfeld_coefficient_mJ_per_K2_per_mol_of_atoms": 1.16, "density_g_per_cm3": 4.29, "volume_Å3_per_atom": 30.6, "magnetic_order": "ferromagnetic", "kind_of_order_is_decided_in_this_method": false, "net_moment_μB_per_formula_unit": 0.77, "dimensions_of_bonding": 3, "is_polar": false, "nearest_neighbours_Å": {"Ti–P": 2.41, "Ba–P": 3.18}, "neighbours": {"Ba1": "5 P at 3.18 to 3.41 Å [distorted BaP₅ square pyramid; 1 more P at 3.92 Å]", "Ba2": "6 P at 3.25 to 3.55 Å and 1 Ti at 3.34 Å [BaP₆ octahedron, angles 70 to 102°]", "Ti": "4 P (2 at 2.41 and 2 at 2.43 Å) and 1 Ti at 3.19 Å [TiP₄ tetrahedron, angles 98 to 112°]", "P1": "2 Ti at 2.43 Å (82° apart) and 5 Ba at 3.18 to 3.55 Å", "P2": "1 Ti at 2.41 Å and 6 Ba at 3.24 to 3.48 Å"}, "lowest_mixture_of_other_formulas": [{"formula": "Ba4TiP4", "space_group": "P-43n", "share_of_atoms": 0.643, "formation_energy_eV_per_atom": -1.321, "structure_is_from": "the Materials Project"}, {"formula": "Ba3P2", "space_group": "I-42d", "share_of_atoms": 0.238, "formation_energy_eV_per_atom": -1.259, "structure_is_from": "the Materials Project"}, {"formula": "Ti3P2", "space_group": "Pnma", "share_of_atoms": 0.119, "formation_energy_eV_per_atom": -1.294, "structure_is_by_analogy": true}], "energy_above_that_mixture_meV_per_atom": 34}, "notes_on_the_results": {"notes": ["Through its 5 P, Ba1 shares edges with 7 Ba and 2 Ti, and corners with 8 Ba (Ba–P–Ba 80 to 170°) and 4 Ti. Through its 6 P, Ba2 shares a face with 1 Ti, edges with 11 Ba, and corners with 7 Ba (Ba–P–Ba 117 to 164°) and 4 Ti. Through its 4 P, Ti shares faces with 2 Ba, edges with 2 Ba and 1 Ti, and corners with 12 Ba.", "The formation energy is relative to bcc Ba, ω-Ti (lower in r²SCAN+rVV10 than its usual form) and black P (measured enthalpies usually start from red P or else from white P, which lies higher).", "The magnetic order is undecided, since the lowest states are too close to rank with confidence. DFT often gives a metal weak moments that the real one lacks, so this one's may not be real.", "Its Fermi level lies about 0.3 eV above a gap of about 0.4 eV, with 2 electrons between them for every 28 atoms."]}, "run_times": {"relaxation_and_ground_state": ["The learned potential PET-MAD, first guess at the structure, which DFT may not use (28 atoms): 10 s on 4 vCPUs (Intel Xeon).", "r²SCAN+rVV10 single point, 21 runs: from 8 s (28 atoms, 48 k-points, light settings) to 4.3 min (56 atoms, 72 k-points, spin-polarised) on 16 vCPUs, summing to 17 min.", "r²SCAN+rVV10 relaxation, 3 runs (28 atoms, 48 k-points, 5 steps): from 17 s to 81 s (spin-polarised) on 16 vCPUs (AMD EPYC), summing to 2.3 min.", "r²SCAN+rVV10 single point, 2 runs (28 atoms, 48 k-points, spin-polarised, light settings): 3.5 to 4.7 min each on 16 vCPUs (AMD EPYC).", "r²SCAN+rVV10 single point with band energies, 2 runs (28 atoms, 144 k-points, spin-polarised): 53 s (bands at 24 k-points) and 86 s (bands at 72 k-points) on 16 vCPUs (AMD EPYC).", "Together these used 7.9 vCPU-hours."]}}